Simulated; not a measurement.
{"fragment": "HCHO", "formula": "CH2O", "face": "RuAl(110)", "about": "Part of a network of reactions for the thermal atomic layer deposition of RuAl on itself. The slab was cut from the crystal at rev-vdW-DF2's lattice (a = 2.993 Å), and is 6.3 Å thick, with its lowest 50% of atoms held and Al and Ru outermost. In rev-vdW-DF2 its surface energy is 42% above that of the lowest face that was tried, (100), at chemical potentials midway between those of the film's equilibria with its two neighbouring solids. In rev-vdW-DF2's tests of this slab with Cl, CO and an adatom, a finer k-mesh than the energies' moved an energy of adsorption by up to 0.007 eV (0.4%), a wider cell (where the site was the same) by 0.01 eV (0.6%), and more held layers by 0.05 eV (2.7%), where the percentages are of those energies' mean size. The clean slab has no moment in rev-vdW-DF2, but r²SCAN+rVV10 has a magnetic state that is 1 meV an atom lower, which isn't used.", "method": "Plane-wave PAW DFT. rev-vdW-DF2 made the structures and vibrations, from starts that learned potentials proposed, and r²SCAN+rVV10, optB88-vdW and RPBE are single points on those structures. optB88-vdW is close kin to rev-vdW-DF2, so their agreement shows little, and RPBE has no dispersion, so it binds large fragments too weakly. A star marks what is adsorbed. Each fragment is alone in its cell on a clean face, where a film that grows is crowded and rough. Energies are electronic, with no zero-point energy unless they say so. The slab is Al32Ru32, with its lowest 32 atoms held, in a cell of 1.01 nm² by 22.5 Å, with a dipole correction. Its k-mesh is 2×2 shifted for structures and 3×3 for energies, which are extrapolated from a Gaussian smearing of 0.2 eV. Each energy had a search for lower electronic states. rev-vdW-DF2's also tested for a magnet, and the other methods have spin only where it found one. Free molecules and solids were relaxed in rev-vdW-DF2 too, in cells and meshes of their own, and each method has one cutoff for them and the slab. Atoms count as bonded within 1.22 times the sum of their covalent radii plus 0.1 Å, and hollows of different stacking aren't told apart. Wavenumbers are with the slab held still, so by the reduced mass the stretch of a bond to one of its atoms is too low, by up to about half where that atom is much the lighter.", "search": "The learned potential PET-MAD relaxed 40 starts, which were made by docking it at random sites. It then tried 16 changes to the lowest. Another learned potential relaxed 96 more starts. DFT relaxed 5 of the proposed structures.", "known_errors": ["Against 9 binding energies of H, O and small molecules on Ru, Rh and Ir, derived from measurements, the mean absolute error was 0.33 eV (29% of the mean size) in rev-vdW-DF2, 0.49 (43%) in r²SCAN+rVV10, 0.33 (29%) in optB88-vdW and 0.29 (25%) in RPBE. In rev-vdW-DF2, all of them were too strong. RPBE's error is mostly that of NH₃ and two alkanes, which it binds too weakly or not at all. In rev-vdW-DF2, 7 differences between them of over 0.2 eV (0.61 on average) were 25% off, and 100% had the right sign. So rev-vdW-DF2 missed our pass mark (0.2 eV and 25%, with differences under 50% off and 85% right in sign). Trends between faces are barely tested. No measured case had a halogen, a precursor or a large ligand, or was on Mo or a compound.", "A random 75 early fragments were searched again, about three times as hard and from another seed. In rev-vdW-DF2 that found a state over 0.1 eV lower (3% of a mean formation energy) in 6 of them, by at most 0.8 eV. The larger ones among them had had about 50 to 65 starts on PET-MAD, where later ones have 112."], "first_starts_that_became_something_else_on_PET-MAD": {"HCO* + H*": 2}, "adsorption_energy_eV": {"reaction": "HCHO(g) → HCHO*", "rev-vdW-DF2": -1.72, "r²SCAN+rVV10": -1.99, "optB88-vdW": -1.63, "RPBE": -0.9, "range": "1.09 eV, 70% of their mean size (0.36 eV without RPBE)", "signs": "agree"}, "formation_energy_eV": {"reaction": "CH4(g) + H2O(g) → HCHO* + 2 H2(g)", "rev-vdW-DF2": 0.61, "r²SCAN+rVV10": 0.62, "optB88-vdW": 0.63, "RPBE": 1.47, "range": "0.86 eV, 103% of their mean size (0.02 eV without RPBE)", "signs": "agree"}, "desorption": {"about": "Whole, by detailed balance with an ideal gas, assuming that every collision sticks with no barrier, on 15 sites a nm². It may react sooner. The adsorbate's atoms vibrate harmonically on a rigid slab, with imaginary modes and those under 50 cm⁻¹ raised to that, which understates the entropy of what is loosely bound.", "°C": [200, 300, 400], "rev-vdW-DF2_zero_point_change_on_adsorbing_eV": 0.03, "free_energy_of_adsorption_at_10_Pa_eV": {"rev-vdW-DF2": [-0.46, -0.19, 0.07], "r²SCAN+rVV10": [-0.73, -0.46, -0.2], "optB88-vdW": [-0.37, -0.1, 0.16], "RPBE": [0.37, 0.63, 0.89]}, "log10_rate_constant_per_s": {"rev-vdW-DF2": [-0.7, 2.4, 4.6], "r²SCAN+rVV10": [-3.6, 0.1, 2.6], "optB88-vdW": [0.3, 3.2, 5.3], "RPBE": [8.1, 9.7, 10.8], "range": [11.7, 9.6, 8.2], "range_without_RPBE": [3.9, 3.1, 2.7]}}, "in_rev-vdW-DF2": {"bonded": "C to 2 Ru; H to 1 Ru; O to 1 Al and 1 Ru", "bonds_to_the_slab_Å": {"C1–Ru(s)": [2.14, 2.17], "H3–Ru(s)": [1.8], "O4–Al(s)": [1.9], "O4–Ru(s)": [2.26]}, "own_bonds_Å": {"C1–H2": 1.1, "C1–H3": 1.23, "C1–O4": 1.38}, "bader_charge_e": -0.87, "bader_charges_e": {"C1": 0.26, "H2": 0.07, "H3": -0.01, "O4": -1.2}, "work_function_eV": {"clean": 4.91, "with_it": 4.76}, "d_band_centre_of_the_bonded_atoms_when_clean_eV": -0.83, "largest_move_of_a_slab_atom_Å": 0.19, "wavenumbers_cm-1": "198 234 282 374 447 709 924 1008 1229 1461 1786 2967", "poses_and_their_eV_above_it_on_the_structures_mesh": [["C to 2 Ru; H to 1 Ru; O to 1 Al and 1 Ru", 0.0], ["C to 1 Ru; O to 1 Al and 1 Ru", 0.19], ["C to 1 Ru; O to 1 Al and 2 Ru", 0.19], ["C to 1 Ru; O to 2 Al and 1 Ru", 0.2], ["C to 1 Al and 1 Ru; O to 1 Al and 1 Ru", 0.43]], "structure_Å": "C1 0.00 0.00 1.66; H2 -0.33 0.60 2.52; H3 -0.60 -1.07 1.78; O4 1.37 -0.15 1.62; Ru(s) 0.61 1.31 0.07; Ru(s) -1.06 -1.00 0.04; Al(s) 1.73 -1.18 0.06"}, "run_times": ["a search for a fragment's poses with the learned potential PET-MAD (68 atoms): 111 s on 16 vCPUs (AMD EPYC).", "relaxations with a learned potential, and not DFT (68 atoms): 7 s on one shared H100.", "rev-vdW-DF2 relaxation of a slab, 6 runs (64 to 68 atoms): 22 to 182 s each on 16 vCPUs (AMD EPYC, Intel Xeon).", "rev-vdW-DF2 single point on a slab, with a search for lower electronic states, 3 runs (64 to 68 atoms): 40 to 566 s each on 16 vCPUs (Intel Xeon).", "r²SCAN+rVV10 single point on a slab, with a search for lower electronic states, 2 runs (64 to 68 atoms): 60 to 350 s each on 16 vCPUs (AMD EPYC, Intel Xeon).", "optB88-vdW single point on a slab, with a search for lower electronic states, 2 runs (64 to 68 atoms): 45 to 61 s each on 16 vCPUs (AMD EPYC, Intel Xeon).", "RPBE single point on a slab, with a search for lower electronic states, 2 runs (64 to 68 atoms): 22 to 28 s each on 16 vCPUs (AMD EPYC, Intel Xeon).", "rev-vdW-DF2 force constants of an adsorbate by finite differences in the DFT code (68 atoms): 443 s on 16 vCPUs (AMD EPYC)."]}